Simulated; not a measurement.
{"formula": "K3Er2ScSe6", "space_group": "C2/m", "property": "relaxed structure and formation energy", "method": {"name": "r²SCAN+rVV10", "program": "our DFT code"}, "notes": ["A learned potential took the relaxation's first steps, and DFT finished it. No distortion of lower symmetry was looked for, except any that an order of spins or orbitals brings, so the crystal may be unstable against one.", "The hull is built from a list of measured and predicted phases of these elements, in the same method. Most of those were relaxed by a learned potential and then loosely by DFT, which in a few left the potential's cell as it was.", "A label such as K1 counts that element's sites, in the structure's order.", "The formation energy is relative to bcc K, hcp Er (taken without spin, though weak 5d moments would lower that metal by about 20 meV per atom in r²SCAN with 4f frozen), hcp Sc (ferromagnetic in r²SCAN+rVV10, unlike the real metal; the moments lower that metal by about 40 meV per Sc atom) and trigonal Se.", "Our list of phases has no other structure of this formula, so none was compared.", "Er is calculated as trivalent, with its 4f electrons held in the core, so their moment and levels are left out. Its PAW file is pslibrary's, regenerated with an added f projector that was set by agreement with VASP.", "Holding 4f in the core leaves false steps in formation energy from one lanthanide to the next. The energy above the hull mostly cancels these steps. A frozen 4f shell overstates the lanthanides' contraction. In our r²SCAN tests against measured cells, insulators' volumes were typically 2% too large with Pr or Nd and 1 to 2% too small with Dy to Tm, against 0.5% too large with Y, La or Lu.", "The gap in r²SCAN+rVV10 is usually too narrow, but the 4f levels that are left out, above all Pr's and Tb's, can really lie inside a wide gap, and make the real one narrower still."], "structure": {"cell": {"a": 7.066, "b": 12.238, "c": 7.897, "beta": 107.37}, "sites": [["K", "2a", 0, 0, 0], ["K", "4g", 0, 0.3312, 0], ["Er", "4h", 0, 0.1664, 0.5], ["Sc", "2d", 0, 0.5, 0.5], ["Se", "4i", 0.2436, 0, 0.7034], ["Se", "8j", 0.2297, 0.3378, 0.7027]], "relaxed_in": "r²SCAN+rVV10", "before_relaxation": {"source": "a calculated one from the Alexandria database", "space_group": "C2/m", "cell": {"a": 7.145, "b": 12.376, "c": 8.02, "beta": 107.29}, "sites": [["K", "2a", 0, 0, 0], ["K", "4g", 0, 0.3315, 0], ["Er", "4h", 0, 0.1664, 0.5], ["Sc", "2d", 0, 0.5, 0.5], ["Se", "4i", 0.2434, 0, 0.701], ["Se", "8j", 0.2287, 0.3381, 0.7006]]}}, "values": {"formation_energy_eV_per_atom": -1.993, "energy_above_hull_meV_per_atom": 4, "band_gap_eV": 2.03, "gap_is_direct": false, "least_direct_gap_eV": 2.6, "density_g_per_cm3": 4.95, "volume_Å3_per_atom": 27.15, "magnetic_order_without_4f_moments": "none", "dimensions_of_bonding": 3, "is_polar": false, "nearest_neighbours_Å": {"Sc–Se": 2.75, "Er–Se": 2.84, "K–Se": 3.23}, "neighbours": {"K1": "6 Se (4 at 3.23 and 2 at 3.29 Å) [KSe₆ octahedron, angles 76 to 104°]", "K2": "6 Se (2 at 3.23, 2 at 3.24 and 2 at 3.28 Å) [KSe₆ octahedron, angles 76 to 103°]", "Er": "6 Se at 2.84 Å [ErSe₆ octahedron, angles 85 to 94°]", "Sc": "6 Se (4 at 2.75 and 2 at 2.76 Å) [ScSe₆ octahedron]", "Se1": "1 Sc at 2.76 Å, 2 Er at 2.84 Å and 3 K (2 at 3.24 and 1 at 3.29 Å)", "Se2": "1 Sc at 2.75 Å, 2 Er at 2.84 Å and 3 K (2 at 3.23 and 1 at 3.28 Å)"}, "lowest_mixture_of_other_formulas": [{"formula": "KErSe2", "space_group": "R-3m", "share_of_atoms": 0.667, "formation_energy_eV_per_atom": -2.05, "structure_is_by_analogy": true}, {"formula": "KScSe2", "space_group": "R-3m", "share_of_atoms": 0.333, "formation_energy_eV_per_atom": -1.891, "structure_is_by_analogy": true}], "energy_above_that_mixture_meV_per_atom": 4}, "notes_on_the_results": {"notes": ["Through its 6 Se, Er shares edges with 3 Er and 3 Sc. Through its 6 Se, Sc shares edges with 6 Er. That count leaves out K.", "No moments survive from a start with parallel spins.", "The band gap is indirect, from Γ to the zone-boundary point k = (0, 1, 0). The least direct gap lies at a point near k = (0, 0.89, 0). Here k is in the reciprocal axes of the conventional cell."], "on_the_method": {"known_error": "On compounds with a large volume per atom in our tests, it missed measured formation enthalpies by 0.06 eV per atom and volumes by 1.7% on average. Its competing phases and elements may have used any of our builds. Put on one zero, their energies agreed within 0.13 meV per atom in nine of ten, but about one magnetic run in fifty ended in another state."}}, "run_times": {"relaxation_and_ground_state": ["The learned potential PET-OMat, first guess at the structure, which DFT may not use (12 atoms): 8 s on 4 vCPUs (AMD EPYC).", "Our DFT code, r²SCAN+rVV10 single point (12 atoms, 30 k-points, spin-polarised): 9 s on 4 vCPUs (AMD EPYC).", "Our DFT code, r²SCAN+rVV10 single point (12 atoms, 135 k-points): 16 s on 16 vCPUs (Intel Xeon).", "Our DFT code, r²SCAN+rVV10 relaxation (12 atoms, 30 k-points, 5 steps): 9 s on 16 vCPUs (Intel Xeon).", "Our DFT code, r²SCAN+rVV10 single point with band energies (12 atoms, 30 k-points, bands at 77 k-points): 6 s on 16 vCPUs (AMD EPYC).", "Our DFT code, r²SCAN+rVV10 single point with band energies, 2 runs (12 atoms, 30 k-points): 7 s (bands at 10 k-points) and 8 s (bands at 18 k-points) on 4 vCPUs (AMD EPYC).", "Together these used 10 vCPU-minutes."]}}